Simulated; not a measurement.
{"formula": "Ba2CoWO6", "space_group": "Fm-3m", "property": "pair of antisites", "of": {"defect": "Co and W on each other's sites", "charge": 0}, "method": {"name": "r²SCAN+U (U = 2.3 eV on Co and 3 eV on W) supercell, relaxed in a fixed cell", "program": "dft", "known_error": "It wasn't checked against measurement; in our tests larger cells changed it by up to 0.52 eV, and may change it by more where the two atoms aren't neighbours or leave their sites."}, "notes": ["Two nearby atoms of unlike elements, from among Ba, Co and W, were exchanged in an antiferromagnetic supercell of 80 atoms that repeats every 11.5 Å, and all atoms were relaxed in the fixed cell.", "Only the neutral defect was calculated, though in a crystal with a gap a charged one may cost less.", "The values leave out spin–orbit coupling.", "The remaining notes are on the crystal's structure and ground state.", "In our tests on oxides, the gap in r²SCAN with a U missed measured ones by 0.5 eV on average, and was about as often too wide as too narrow.", "r²SCAN+U can choose the wrong magnetic order, or give one to a crystal that really has none."], "caution": "Some of these results are doubtful; see the notes after them.", "values": {"energy_to_exchange_two_nearby_atoms_eV": 3.44}, "structure": {"cell": {"a": 8.126}, "sites": [["Ba", "8c", 0.25, 0.25, 0.25], ["Co", "4a", 0, 0, 0], ["W", "4b", 0.5, 0.5, 0.5], ["O", "24e", 0.2627, 0, 0]], "relaxed_in": "r²SCAN+U (U = 2.3 eV on Co and 3 eV on W)", "starting_structure": "a measured one from the Crystallography Open Database"}, "ground_state": {"method": "r²SCAN+U", "program": "dft", "energy_above_hull_meV_per_atom": 0, "magnetic_order": "antiferromagnetic"}, "notes_on_the_results": {"notes": ["The cheapest pair is Co–W (4.06 Å), whose exchange takes 3.44 eV.", "The mean distance to the atoms that were nearest to each site goes from 2.13 to 1.99 Å with W on Co's site (6 O, which end at 1.83 to 2.03 Å) and from 1.93 to 2.06 Å with Co on W's site (6 O, which end at 1.94 to 2.38 Å).", "The exchanged atoms' moments: W −0.4 μB, against +0.0 on its own site; Co +2.9 μB, against +2.6 on its own site. Each is counted in a sphere whose size follows the atom's shortest bond, so part of a change can come from that. The crystal's gap in r²SCAN+U is 2.71 eV, and the swap leaves 5.0 electrons in it, about 0.5 eV above the valence band (from 0.3 to 0.8 eV in this cell), and 1.0 electrons in it, about 1.1 eV above the valence band, and 1.0 empty states in it, about 2.4 eV above the valence band. Further empty levels lie down to about 0.2 eV under the conduction band, and further filled levels lie up to about 0.2 eV above the valence band.", "With a U, electrons can settle in several states. Those beside the swap weren't fully searched, and no start moved an electron between atoms, so a lower state may have been missed.", "A learned potential (PET-OMat) gave DFT its first guess, and found no other low minimum by pushing the atoms around this pair, leaving aside any in which it goes back. Further pairs were relaxed only with that potential, which puts Ba–Co (3.51 Å), Ba–Co (3.53 Å) and Ba–W (3.52 Å) higher, though it can misrank them."]}, "run_times": {"this_property": ["The learned potential PET-OMat, relaxations of a supercell with an antisite pair (80 atoms, 4 defect positions): 98 s on 16 vCPUs (AMD EPYC).", "r²SCAN+U relaxation in a fixed cell, 2 runs (80 atoms, 6 k-points, spin-polarised): 1.7 min (6 steps) and 3.8 min (11 steps) on 16 vCPUs (AMD EPYC).", "r²SCAN+U single point, 5 runs (spin-polarised): from 12 s (20 atoms, 64 k-points) to 2.2 min (80 atoms, 6 k-points) on 16 vCPUs (AMD EPYC), summing to 7.5 min.", "r²SCAN+U single point (20 atoms, 24 k-points, spin-polarised): 19 s on 4 vCPUs (AMD EPYC).", "Together these used 3.9 vCPU-hours.", "Its runs, timed or not, include those on the perfect crystal."]}}